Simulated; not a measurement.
{"formula": "CsK2Sb", "space_group": "Fm-3m", "property": "point defect", "of": {"defect": "K vacancy"}, "method": {"name": "HSE06 supercell at one k-point, with the atoms held where r²SCAN+rVV10 left them after a search in PBEsol, and corrected for its size", "program": "VASP 6.6.1, with our DFT code for the band gap and the permittivities, and pydefect 0.10.1 for the correction"}, "notes": ["Charges from +1 to −1 were calculated, in a supercell of 48 atoms whose images lie 12.1 Å apart. There, at one mean-value k-point, away from Γ, VASP relaxed five defect structures with PBEsol, and then, with r²SCAN+rVV10, the best at each charge that the defect held. A relaxation stops, often at its first step in the second functional, once it is predicted to gain under 4 meV more in the first or 8 meV in the second, and that gain is counted. One that runs out of steps may have up to 50 meV left. The size correction (after Kumagai and Oba) uses a static permittivity of 13.3.", "The remaining notes are on the crystal's structure and ground state.", "The gap in r²SCAN+rVV10 is typically 20 to 30% too narrow, by our tests.", "With spin–orbit coupling a gap in r²SCAN+rVV10 is usually too narrow, so it needn't be nearer the real one than the gap without."], "caution": "Some of these results are doubtful; see the notes after them.", "values": {"host_band_gap_eV": 1.77, "stable_charges": [0, -1], "further_charges_may_be_stable": true, "transition_levels": [{"charges": "0/-1", "above_valence_band_eV": null, "below_conduction_band_eV": null}]}, "structure": {"cell": {"a": 8.547}, "sites": [["Cs", "4a", 0, 0, 0], ["K", "8c", 0.25, 0.25, 0.25], ["Sb", "4b", 0.5, 0.5, 0.5]], "relaxed_in": "r²SCAN+rVV10", "starting_structure": "a calculated one from the Materials Project"}, "ground_state": {"method": "r²SCAN+rVV10", "program": "our DFT code", "energy_above_hull_meV_per_atom": 0, "magnetic_order": "none"}, "notes_on_the_results": {"notes": ["VASP then ran HSE06 on two of the defect's structures and on the perfect cell, with the atoms held. Those are the states that were stable in r²SCAN or might become so, and the hybrid hasn't tested any other charge. The valence-band top is the perfect cell's highest level, moved by r²SCAN's step from its k-point to the true top, and the gap of 1.8 eV is HSE06's by our DFT code. These values leave out spin–orbit coupling, which narrows the ground state's gap by 0.15 eV.", "As the Fermi level rises through the gap, the defect's charge goes from 0 to −1. (0/−1) isn't settled: at a charge of 0, no state was found that holds its hole, but with a calculated band mass of 2.4 free-electron masses that would be bound too tightly for a hydrogen-like model. It isn't known whether the defect can turn positive.", "Counting from the valence-band top, the study from r²SCAN+rVV10's energies, in the same gap, has (0/−1) not settled.", "At a charge of −1, its 4 nearest Cs (at first 3.70 Å away) move about 0.75 Å inwards, its 4 nearest Sb (at first 3.70 Å away) move about 0.1 Å outwards, and its 6 nearest K (at first 4.27 Å away) move about 0.15 Å outwards.", "In HSE06 some of the charge is in a band at a charge of 0, so that state is left out.", "These further numbers aren't settled. A state at a charge of 0 isn't counted, since some of the charge is in a band. If it is counted, then by HSE06's own states, at 0 and −1, (0/−1) lies 0.11 eV above the valence-band top. The energy of so spread a hole depends on the cell. At its one k-point, the perfect crystal's highest filled level lies 0.02 eV below the valence-band top, and the hole gains up to 0.07 eV by exchange with itself."], "on_the_method": {"known_error": "This sort of defect wasn't checked systematically, but donors' levels deeper than 0.1 eV were 0.3 eV from measured ones on average, and anion vacancies' 0.5 eV."}}, "run_times": {"this_property": ["Our DFT code, r²SCAN single point, 2 runs (4 atoms): 3 s (4×4×4 k-mesh) and 3 s (6×6×6 k-mesh) on 4 vCPUs (AMD EPYC).", "Our DFT code, r²SCAN single point with band energies, 2 runs (4 atoms, 4×4×4 k-mesh): 3 s (bands at 11 k-points) and 4 s (bands at 32 k-points) on 4 vCPUs (AMD EPYC).", "Our DFT code, HSE06 single point with band energies (4 atoms, 4×4×4 k-mesh, bands at 1 k-point): 14 s on 16 vCPUs (AMD EPYC).", "Our DFT code, r²SCAN single point with band energies (4 atoms, 5×5×5 k-mesh, bands at 4 k-points): 5 s on 4 vCPUs (AMD EPYC).", "Our DFT code, r²SCAN DFPT Γ-point phonons, permittivity and Born charges with their ground state (4 atoms, 5×5×5 k-mesh, further k-points of its own for the field's response): 35 s on 4 vCPUs (AMD EPYC).", "pydefect, finite-size charge corrections, 6 runs: 2 s each on 4 vCPUs, summing to 12 s.", "Its runs, timed or not, include those on the perfect crystal, and the semilocal search for the defect's structures."]}}